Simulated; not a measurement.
{"material": "amorphous Hf₀.₉Al₀.₁O₁.₁₉N₀.₅₁ on monolayer MoS₂", "family": "amorphous insulators on monolayer channels", "design": {"channel": "MoS2", "host": "Hf", "guest": "Al", "share": 0.1, "nitrogen": 0.3}, "what": "one cell of amorphous Hf₀.₉Al₀.₁O₁.₁₉N₀.₅₁", "formula": "Al4Hf35N20O46", "method": "Quenched from the melt with the learned potential PET-MAD, which also gave the vibrations, and relaxed with its cell in r²SCAN (our DFT code). The gap with vibrations is from one snapshot, so its difference from the gap at rest is noisy. A gap is at Γ. It passes over one filled level for every 20 anions, and up to as many empty ones that are spread over fewer than ten atoms. The optical permittivity is from r²SCAN in VASP.", "check_against_measurements": {"summary": "This method failed its check, against 20 barriers for holes by photoemission on MoS₂ and WS₂ of one or more layers. A change of insulator was 1.31 eV off (root mean square), where 0.5 was allowed and predicting no change gives 1.28. The values were 1.0 eV off, and the worst, one each of TiO₂ and ZnO, 2.5 eV. Three changes of channel on silica were 0.95 eV off, against 0.57. Six conduction edges by internal photoemission were from 0.4 eV too low to 1.4 eV too high. These figures are from before hydrogen was tethered to the anions in the melt. The channel's gap, which the barrier for electrons subtracts, is unchecked, as are the density, the permittivity and the bonds.", "properties": {}}, "caveats": ["By our own rule, a cell is partly crystallised if its cations' strongest Bragg peak is over half a perfect crystal's. Glassy ones have 0.15 to 0.4 of it, and some lie between.", "The hybrid's gaps of these glasses can miss those of real films by about 2 eV either way. Silica's is 9.9 eV against a measured 8.9 (Afanas'ev and Stesmans, 2000)."], "quench_ps": 13.8, "partly_crystallised": false, "density_g_cm3": 8.761, "optical_permittivity_zz": 4.763, "gap_ev": {"r2scan": 3.193, "hse06": 4.016, "dielectric_dependent_pbe0": 4.444, "dielectric_dependent_pbe0_with_vibrations": 4.41}, "cations": {"Al": {"anions_around": 4.0, "median_bond_angstrom": 1.795}, "Hf": {"anions_around": 5.914, "median_bond_angstrom": 2.129}}, "largest_force_left_ev_angstrom": 0.049, "structure_from_learned_potential": {"lattice_angstrom": [[11.178, 0.0, 0.0], [0.0, 11.178, 0.0], [0.0, 0.0, 11.178]], "sites_fractional": [["O", 0.417, 0.1212, 0.5463], ["Hf", 0.691, 0.3092, 0.5453], ["Hf", 0.2591, 0.296, 0.2452], ["Hf", 0.8882, 0.336, 0.9961], ["Hf", 0.2563, 0.1019, 0.6226], ["N", 0.8714, 0.3813, 0.5483], ["N", 0.6931, 0.5635, 0.0531], ["Hf", 0.8568, 0.4468, 0.7276], ["O", 0.122, 0.9369, 0.9478], ["O", 0.8549, 0.8537, 0.5202], ["Hf", 0.8015, 0.1112, 0.3122], ["N", 0.1024, 0.3305, 0.3472], ["O", 0.224, 0.4971, 0.2354], ["Hf", 0.1218, 0.777, 0.0571], ["O", 0.1441, 0.998, 0.5115], ["O", 0.7588, 0.1202, 0.1329], ["O", 0.6044, 0.3153, 0.1573], ["O", 0.4842, 0.2673, 0.9419], ["O", 0.6886, 0.6915, 0.557], ["Hf", 0.3408, 0.5578, 0.1117], ["N", 0.67, 0.4746, 0.4347], ["O", 0.2425, 0.9572, 0.7206], ["Hf", 0.5663, 0.3882, 0.3121], ["O", 0.9704, 0.8426, 0.7152], ["O", 0.5738, 0.7406, 0.3296], ["N", 0.1146, 0.2233, 0.5819], ["O", 0.0021, 0.5458, 0.4182], ["Hf", 0.065, 0.3939, 0.528], ["O", 0.4444, 0.5403, 0.9494], ["N", 0.684, 0.177, 0.6698], ["O", 0.4209, 0.7258, 0.136], ["Hf", 0.5774, 0.0399, 0.6241], ["Hf", 0.3068, 0.242, 0.9588], ["Hf", 0.5652, 0.551, 0.5898], ["N", 0.4426, 0.6526, 0.6839], ["O", 0.7137, 0.3104, 0.9675], ["O", 0.7984, 0.7619, 0.113], ["O", 0.9962, 0.7365, 0.9264], ["Hf", 0.2244, 0.9146, 0.3523], ["O", 0.6671, 0.0502, 0.926], ["Hf", 0.046, 0.4944, 0.2543], ["O", 0.0543, 0.8618, 0.3631], ["O", 0.2076, 0.6322, 0.7408], ["N", 0.3116, 0.7889, 0.4574], ["N", 0.5979, 0.8748, 0.0644], ["O", 0.877, 0.2781, 0.7956], ["Hf", 0.7759, 0.9441, 0.0775], ["Al", 0.4585, 0.8291, 0.3987], ["O", 0.2103, 0.1826, 0.1051], ["Hf", 0.4598, 0.109, 0.3602], ["Hf", 0.3022, 0.6432, 0.5706], ["Hf", 0.0647, 0.2445, 0.7812], ["N", 0.4048, 0.3094, 0.3563], ["O", 0.504, 0.3704, 0.5812], ["Hf", 0.794, 0.0982, 0.7911], ["Hf", 0.8257, 0.5622, 0.4781], ["O", 0.8696, 0.9608, 0.9194], ["Hf", 0.5968, 0.169, 0.0462], ["O", 0.3552, 0.0518, 0.9732], ["O", 0.4878, 0.0974, 0.1703], ["Hf", 0.9795, 0.9676, 0.5785], ["Hf", 0.9258, 0.8009, 0.2633], ["O", 0.3424, 0.3699, 0.0927], ["N", 0.2543, 0.1121, 0.341], ["N", 0.0017, 0.1919, 0.9631], ["Hf", 0.0658, 0.0751, 0.0789], ["Hf", 0.1049, 0.5363, 0.8632], ["O", 0.0529, 0.4235, 0.7145], ["N", 0.7828, 0.9335, 0.2836], ["Al", 0.3402, 0.9623, 0.8406], ["O", 0.8865, 0.6108, 0.6473], ["O", 0.0346, 0.6713, 0.1812], ["Hf", 0.7984, 0.7736, 0.6895], ["Hf", 0.4139, 0.918, 0.0982], ["Hf", 0.6047, 0.6978, 0.1539], ["Al", 0.9974, 0.8879, 0.8625], ["Hf", 0.3617, 0.6649, 0.8484], ["Hf", 0.5789, 0.4346, 0.0203], ["N", 0.5647, 0.9464, 0.461], ["N", 0.217, 0.6311, 0.9894], ["N", 0.7099, 0.938, 0.7116], ["O", 0.8123, 0.6859, 0.3438], ["Hf", 0.0819, 0.1548, 0.3976], ["O", 0.9693, 0.076, 0.7248], ["N", 0.7149, 0.7325, 0.8474], ["Hf", 0.5954, 0.8802, 0.8667], ["N", 0.408, 0.8281, 0.9096], ["N", 0.6479, 0.2084, 0.3868], ["O", 0.2443, 0.1849, 0.7905], ["O", 0.975, 0.9098, 0.1225], ["Al", 0.3761, 0.3997, 0.493], ["O", 0.9351, 0.4065, 0.1525], ["O", 0.1728, 0.374, 0.9025], ["O", 0.4784, 0.9961, 0.7643], ["O", 0.2382, 0.4642, 0.5434], ["Hf", 0.7053, 0.8343, 0.4206], ["O", 0.9822, 0.126, 0.2399], ["O", 0.4084, 0.9321, 0.2885], ["Hf", 0.8229, 0.6518, 0.9666], ["O", 0.4265, 0.5513, 0.4632], ["O", 0.2256, 0.885, 0.1623], ["O", 0.5106, 0.5221, 0.1898], ["O", 0.9123, 0.0918, 0.4611], ["O", 0.6828, 0.4599, 0.6957], ["N", 0.9221, 0.4991, 0.905]]}, "structure_after_r2scan": {"lattice_angstrom": [[11.189, 0.049, 0.034], [0.049, 11.024, -0.063], [0.034, -0.063, 11.328]], "sites_fractional": [["O", 0.4119, 0.1193, 0.5468], ["Hf", 0.6936, 0.3085, 0.5453], ["Hf", 0.2624, 0.2949, 0.2458], ["Hf", 0.8846, 0.3379, 0.9968], ["Hf", 0.2542, 0.0954, 0.6253], ["N", 0.8727, 0.3811, 0.5503], ["N", 0.6907, 0.5629, 0.0463], ["Hf", 0.8557, 0.4494, 0.7276], ["O", 0.1205, 0.9386, 0.9471], ["O", 0.8529, 0.8605, 0.5227], ["Hf", 0.8045, 0.112, 0.3102], ["N", 0.106, 0.3312, 0.3502], ["O", 0.2217, 0.4948, 0.2291], ["Hf", 0.1208, 0.7783, 0.0553], ["O", 0.1431, 0.9947, 0.5111], ["O", 0.7597, 0.1189, 0.1331], ["O", 0.6089, 0.3134, 0.1579], ["O", 0.4849, 0.2636, 0.9434], ["O", 0.6903, 0.6937, 0.5564], ["Hf", 0.3413, 0.5581, 0.1109], ["N", 0.6724, 0.475, 0.4335], ["O", 0.2416, 0.9493, 0.7226], ["Hf", 0.5687, 0.3861, 0.3132], ["O", 0.9706, 0.8436, 0.7131], ["O", 0.577, 0.7406, 0.3289], ["N", 0.1142, 0.222, 0.5848], ["O", 0.0018, 0.5444, 0.4181], ["Hf", 0.0669, 0.3958, 0.5314], ["O", 0.4442, 0.5393, 0.9495], ["N", 0.6844, 0.1768, 0.6688], ["O", 0.4217, 0.7263, 0.1383], ["Hf", 0.5738, 0.0398, 0.6276], ["Hf", 0.3062, 0.243, 0.9589], ["Hf", 0.565, 0.5542, 0.5891], ["N", 0.4426, 0.6576, 0.6845], ["O", 0.7118, 0.3037, 0.9652], ["O", 0.7982, 0.7589, 0.1147], ["O", 0.0011, 0.7336, 0.9214], ["Hf", 0.2247, 0.9124, 0.3503], ["O", 0.667, 0.0483, 0.9278], ["Hf", 0.0455, 0.4918, 0.256], ["O", 0.0571, 0.8568, 0.3567], ["O", 0.2087, 0.6326, 0.7421], ["N", 0.3132, 0.7918, 0.4584], ["N", 0.5983, 0.8743, 0.0627], ["O", 0.8767, 0.2803, 0.7961], ["Hf", 0.777, 0.9432, 0.0746], ["Al", 0.46, 0.8277, 0.3983], ["O", 0.2068, 0.1878, 0.1028], ["Hf", 0.4631, 0.106, 0.3628], ["Hf", 0.3021, 0.6487, 0.5739], ["Hf", 0.0645, 0.2458, 0.7816], ["N", 0.4061, 0.3097, 0.3568], ["O", 0.5053, 0.3714, 0.5786], ["Hf", 0.7904, 0.1031, 0.7956], ["Hf", 0.8266, 0.5628, 0.4786], ["O", 0.8678, 0.9551, 0.9168], ["Hf", 0.5942, 0.1653, 0.0498], ["O", 0.3548, 0.0527, 0.975], ["O", 0.4837, 0.098, 0.173], ["Hf", 0.9781, 0.9734, 0.5799], ["Hf", 0.9265, 0.7989, 0.2601], ["O", 0.3499, 0.3682, 0.0938], ["N", 0.2524, 0.1114, 0.3375], ["N", 0.9987, 0.1924, 0.9631], ["Hf", 0.0646, 0.0777, 0.0788], ["Hf", 0.104, 0.5413, 0.8629], ["O", 0.0521, 0.4254, 0.7155], ["N", 0.7838, 0.9338, 0.2837], ["Al", 0.3382, 0.9622, 0.8423], ["O", 0.8881, 0.6117, 0.6461], ["O", 0.0346, 0.6682, 0.1764], ["Hf", 0.7991, 0.7763, 0.6888], ["Hf", 0.4122, 0.9186, 0.0997], ["Hf", 0.6055, 0.6969, 0.1538], ["Al", 0.9992, 0.8881, 0.859], ["Hf", 0.3616, 0.6636, 0.8492], ["Hf", 0.576, 0.4304, 0.0217], ["N", 0.564, 0.949, 0.4614], ["N", 0.2192, 0.6313, 0.9883], ["N", 0.7051, 0.9393, 0.7148], ["O", 0.8154, 0.6871, 0.3453], ["Hf", 0.0826, 0.1555, 0.3968], ["O", 0.9666, 0.0773, 0.7282], ["N", 0.7174, 0.7315, 0.8452], ["Hf", 0.5939, 0.8785, 0.8671], ["N", 0.4073, 0.8275, 0.9125], ["N", 0.647, 0.209, 0.3848], ["O", 0.2421, 0.1791, 0.7926], ["O", 0.973, 0.9097, 0.1202], ["Al", 0.377, 0.4015, 0.4928], ["O", 0.9345, 0.4046, 0.1537], ["O", 0.1735, 0.3753, 0.901], ["O", 0.4754, 0.9978, 0.7672], ["O", 0.2394, 0.466, 0.546], ["Hf", 0.7067, 0.8368, 0.4204], ["O", 0.9829, 0.1273, 0.2403], ["O", 0.4095, 0.9295, 0.2894], ["Hf", 0.8218, 0.6522, 0.9657], ["O", 0.4264, 0.5555, 0.4666], ["O", 0.2262, 0.8861, 0.159], ["O", 0.5129, 0.5216, 0.1882], ["O", 0.9113, 0.0954, 0.4604], ["O", 0.683, 0.4605, 0.6911], ["N", 0.9212, 0.4988, 0.9047]]}, "run_times": ["r²SCAN and HSE06 on the channel in our DFT code, 2 runs (3 to 12 atoms): 8 to 30 s each on 16 vCPUs (AMD EPYC, Intel Xeon).", "melt, quench and vibrations of the glass with PET-MAD, 6 runs (105 atoms): 884 to 3,028 s each on 4 vCPUs (AMD EPYC, Intel Xeon).", "r²SCAN relaxation of the glass in our DFT code, 6 runs (105 atoms): 165 to 512 s each on 16 vCPUs (AMD EPYC, Intel Xeon).", "levels of the glass in our DFT code, once with HSE06 and twice with dielectric-dependent PBE0, 6 runs (105 atoms): 536 to 952 s each on 16 vCPUs (AMD EPYC, Intel Xeon).", "melt and quench of the film with PET-MAD, 16 runs (122 atoms): 1,009 to 1,799 s each on 4 vCPUs (AMD EPYC, Intel Xeon).", "relaxation of the sheet on the film with PET-MAD and D3, 16 runs (158 atoms): 444 to 797 s each on 4 vCPUs (AMD EPYC).", "r²SCAN+rVV10 relaxation of the stack in our DFT code, 16 runs (158 atoms): 113 to 190 s each on 16 vCPUs (AMD EPYC, Intel Xeon)."]}